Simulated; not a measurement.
{"formula": "BaPd4CuSb2", "space_group": "R-3m", "property": "relaxed structure and formation energy", "method": {"name": "r²SCAN", "program": "dft", "known_error": "On compounds other than oxides and halides in our tests, it missed measured formation enthalpies by 0.06 eV per atom and volumes by 1.6% on average. Its competing phases and elements may have used any of our builds. Put on one zero, their energies agreed within 0.13 meV per atom in nine of ten, but about one magnetic run in fifty ended in another state."}, "notes": ["A learned potential took the relaxation's first steps, and DFT finished it. No distortion of lower symmetry was looked for, except any that an order of spins or orbitals brings, so the crystal may be unstable against one.", "The values with spin–orbit coupling rest on a further run, with no atom moved. All the others leave it out.", "The hull is built from a list of measured and predicted phases of these elements, in the same method. Most of those were relaxed by a learned potential and then loosely by DFT, which in a few left the potential's cell as it was.", "In our tests the cohesive energies of 22 transition metals missed by 0.4 eV per atom on average, and a compound carries its elements' errors in proportion.", "The states at the Fermi level are averaged over about 0.1 eV.", "A label such as Pd1 counts that element's sites, in the structure's order.", "The formation energy is relative to bcc Ba, fcc Pd (ferromagnetic in r²SCAN, unlike the real metal; the moments lower that metal by about 10 meV per Pd atom), fcc Cu and rhombohedral Sb.", "Our list of phases has no other structure of this formula, so none was compared."], "structure": {"cell": {"a": 4.471, "c": 28.703}, "sites": [["Ba", "3a", 0, 0, 0], ["Pd", "6c", 0, 0, 0.141], ["Pd", "6c", 0, 0, 0.413], ["Cu", "3b", 0, 0, 0.5], ["Sb", "6c", 0, 0, 0.2372]], "relaxed_in": "r²SCAN", "before_relaxation": {"source": "a calculated one from the Alexandria database", "space_group": "R-3m", "cell": {"a": 4.516, "c": 28.875}, "sites": [["Ba", "3a", 0, 0, 0], ["Pd", "6c", 0, 0, 0.1405], ["Pd", "6c", 0, 0, 0.412], ["Cu", "3b", 0, 0, 0.5], ["Sb", "6c", 0, 0, 0.2367]]}}, "values": {"formation_energy_eV_per_atom": -0.524, "energy_above_hull_meV_per_atom": 101, "cohesive_energy_eV_per_atom": 3.95, "band_gap_eV": 0.0, "states_at_fermi_level_per_eV_per_atom": 0.6, "unenhanced_sommerfeld_coefficient_mJ_per_K2_per_mol_of_atoms": 1.4, "density_g_per_cm3": 8.72, "volume_Å3_per_atom": 20.71, "magnetic_order": "none", "formation_energy_with_spin_orbit_eV_per_atom": -0.518, "band_gap_with_spin_orbit_eV": 0.0, "states_at_fermi_level_with_spin_orbit_per_eV_per_atom": 0.59, "dimensions_of_bonding": 3, "is_polar": false, "nearest_neighbours_Å": {"Pd–Cu": 2.5, "Pd–Sb": 2.62, "Ba–Pd": 3.45}, "neighbours": {"Ba": "6 Pd at 3.45 Å and 6 Sb at 3.78 Å", "Pd1": "3 Cu at 2.68 Å, 4 Sb (1 at 2.76 and 3 at 2.88 Å) and 6 Pd (3 at 2.97 and 3 at 3.12 Å)", "Pd2": "1 Cu at 2.50 Å, 3 Sb at 2.62 Å, 3 Pd at 3.12 Å and 3 Ba at 3.45 Å", "Cu": "8 Pd (2 at 2.50 and 6 at 2.68 Å) [cube]", "Sb": "7 Pd (3 at 2.62, 1 at 2.76 and 3 at 2.88 Å), 3 Cu at 3.28 Å and 3 Ba at 3.78 Å"}, "lowest_mixture_of_other_formulas": [{"formula": "BaPd5Sb3", "space_group": "Cmcm", "share_of_atoms": 0.531, "formation_energy_eV_per_atom": -0.693, "structure_is_from": "Alexandria"}, {"formula": "BaPd3Sb", "space_group": "I4_1md", "share_of_atoms": 0.226, "formation_energy_eV_per_atom": -0.74, "structure_is_by_analogy": true}, {"formula": "PdCu3", "space_group": "P4/mmm", "share_of_atoms": 0.167, "formation_energy_eV_per_atom": -0.102, "structure_is_from": "the Materials Project"}, {"formula": "Ba3Pd4Sb4", "space_group": "C2/m", "share_of_atoms": 0.076, "formation_energy_eV_per_atom": -0.961, "structure_is_from": "Alexandria"}], "energy_above_that_mixture_meV_per_atom": 101}, "notes_on_the_results": {"notes": ["No lower state came from starting with parallel spins."]}, "run_times": {"relaxation_and_ground_state": ["The learned potential PET-MAD, first guess at the structure, which DFT may not use (8 atoms): 11 s on 4 vCPUs (Intel Xeon).", "r²SCAN single point, 5 runs (8 atoms): from 13 s (50 k-points, spin-polarised) to 25 s (675 k-points) on 4 vCPUs (Intel Xeon), summing to 86 s.", "r²SCAN relaxation (8 atoms, 338 k-points, 6 steps): 9 s on 16 vCPUs (AMD EPYC).", "r²SCAN single point with band energies (8 atoms, 338 k-points, bands at 156 k-points): 8 s on 16 vCPUs (AMD EPYC).", "r²SCAN single point with density of states (8 atoms, 121 k-points, 968-point k-mesh for the density of states): 21 s on 4 vCPUs (Intel Xeon).", "r²SCAN+SOC single point with density of states (8 atoms, 121 k-points, 968-point k-mesh for the density of states): 14 s on 16 vCPUs (AMD EPYC).", "Together these used 16 vCPU-minutes."]}}